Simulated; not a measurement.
{"series": "Exchange of hydroxide, oxide or water for C₂H₄O₂, to give Ge(IV) with n × acetate, at a net charge of −2", "what_changes": "the number of ligands, n", "about": "These values are gathered from the members' own records, and the series may have further members that aren't given here. A pair of members is compared in the methods that have both. The methods disagree on it if two put it in opposite orders, each by more than any stated margin, and it's otherwise too close to tell if one is within that margin. Signs are counted likewise. A percentage is null where the mean size is within the margin. Agreement between methods doesn't show that they're right.", "quantities": [{"quantity": "log₁₀ K of exchange, with 12 outer waters", "methods_and_checks": ["Single points in def2-TZVPD and SMD water, with any CCSD(T) in a local approximation (DLPNO) and near its basis limit, on B3LYP-D4's structures and vibrations of the lowest forms that a learned potential proposed, at 25 °C. Any CCSD(T) has ωB97M-V's outer waters. All methods share their arrangements, which scatter by about 6 kJ/mol a solute, so small differences between members may be chance. We found too few measured constants of this sort to check it. As a rough guide, this is the check of our binding constants. Against 553 binding constants that were measured, or follow from measured constants, ωB97M-V's values with 12 outer waters were 2.5 powers of ten off on average (50% of their mean size), with a mean error of +1.8."], "members": [{"member": "n = 1", "note": "[Ge(OH)₆]²⁻ + C₂H₄O₂ ⇌ [Ge(C₂H₃O₂)(OH)₅]²⁻ + H₂O.", "ωB97M-V": 5.3, "PBE0-D3(BJ)": 4.8, "r²SCAN-D4": 3.9, "CCSD(T)": 6.1}, {"member": "n = 2", "note": "[Ge(C₂H₃O₂)(OH)₅]²⁻ + C₂H₄O₂ ⇌ [Ge(C₂H₃O₂)₂(OH)₄]²⁻ + H₂O.", "ωB97M-V": 2.0, "PBE0-D3(BJ)": 1.5, "r²SCAN-D4": 1.3, "CCSD(T)": 2.2}], "agreement": {"margin": 0.5, "all methods": {"on_each_member's_sign": {"agree": 2, "disagree": 0}, "on_each_pair's_order": {"agree": 1, "disagree": 0}}, "PBE0-D3(BJ) against ωB97M-V": {"on_each_member's_sign": {"agree": 2, "disagree": 0}, "on_each_pair's_order": {"agree": 1, "disagree": 0}, "mean_difference": -0.5, "mean_absolute_difference_as_percent_of_the_mean_size": 13.7, "mean_absolute_difference_in_changes_between_members_as_percent_of_their_mean_size": 0.0}, "r²SCAN-D4 against ωB97M-V": {"on_each_member's_sign": {"agree": 2, "disagree": 0}, "on_each_pair's_order": {"agree": 1, "disagree": 0}, "mean_difference": -1.05, "mean_absolute_difference_as_percent_of_the_mean_size": 28.8, "mean_absolute_difference_in_changes_between_members_as_percent_of_their_mean_size": 21.2}, "CCSD(T) against ωB97M-V": {"on_each_member's_sign": {"agree": 2, "disagree": 0}, "on_each_pair's_order": {"agree": 1, "disagree": 0}, "mean_difference": 0.5, "mean_absolute_difference_as_percent_of_the_mean_size": 13.7, "mean_absolute_difference_in_changes_between_members_as_percent_of_their_mean_size": 18.2}}}, {"quantity": "log₁₀ K of exchange, with no outer waters", "methods_and_checks": ["Single points in def2-TZVPD and SMD water, with any CCSD(T) in a local approximation (DLPNO) and near its basis limit, on B3LYP-D4's structures and vibrations of the lowest forms that a learned potential proposed, at 25 °C. Each species' form was chosen by ωB97M-V, allowing for outer waters, and so needn't be its lowest without them, or in another method. We found too few measured constants of this sort to check it. As a rough guide, this is the check of our binding constants. Against 553 binding constants that were measured, or follow from measured constants, ωB97M-V's values with no outer waters were 9.3 powers of ten off on average (185% of their mean size), with a mean error of +9.3."], "members": [{"member": "n = 1", "note": "[Ge(OH)₆]²⁻ + C₂H₄O₂ ⇌ [Ge(C₂H₃O₂)(OH)₅]²⁻ + H₂O.", "ωB97M-V": 6.9, "PBE0-D3(BJ)": 7.0, "r²SCAN-D4": 7.1, "LC-ωPBE-D3(BJ)": 6.9, "CCSD(T)": 7.6}, {"member": "n = 2", "note": "[Ge(C₂H₃O₂)(OH)₅]²⁻ + C₂H₄O₂ ⇌ [Ge(C₂H₃O₂)₂(OH)₄]²⁻ + H₂O.", "ωB97M-V": 3.8, "PBE0-D3(BJ)": 4.1, "r²SCAN-D4": 4.1, "LC-ωPBE-D3(BJ)": 3.9, "CCSD(T)": 4.0}], "agreement": {"margin": 0.5, "all methods": {"on_each_member's_sign": {"agree": 2, "disagree": 0}, "on_each_pair's_order": {"agree": 1, "disagree": 0}}, "PBE0-D3(BJ) against ωB97M-V": {"on_each_member's_sign": {"agree": 2, "disagree": 0}, "on_each_pair's_order": {"agree": 1, "disagree": 0}, "mean_difference": 0.2, "mean_absolute_difference_as_percent_of_the_mean_size": 3.7, "mean_absolute_difference_in_changes_between_members_as_percent_of_their_mean_size": 6.5}, "r²SCAN-D4 against ωB97M-V": {"on_each_member's_sign": {"agree": 2, "disagree": 0}, "on_each_pair's_order": {"agree": 1, "disagree": 0}, "mean_difference": 0.25, "mean_absolute_difference_as_percent_of_the_mean_size": 4.7, "mean_absolute_difference_in_changes_between_members_as_percent_of_their_mean_size": 3.2}, "LC-ωPBE-D3(BJ) against ωB97M-V": {"on_each_member's_sign": {"agree": 2, "disagree": 0}, "on_each_pair's_order": {"agree": 1, "disagree": 0}, "mean_difference": 0.05, "mean_absolute_difference_as_percent_of_the_mean_size": 0.9, "mean_absolute_difference_in_changes_between_members_as_percent_of_their_mean_size": 3.2}, "CCSD(T) against ωB97M-V": {"on_each_member's_sign": {"agree": 2, "disagree": 0}, "on_each_pair's_order": {"agree": 1, "disagree": 0}, "mean_difference": 0.45, "mean_absolute_difference_as_percent_of_the_mean_size": 8.4, "mean_absolute_difference_in_changes_between_members_as_percent_of_their_mean_size": 16.1}}}, {"quantity": "the product's shortest bond from the centre to that ligand, in Å", "methods_and_checks": ["B3LYP-D4 in C-PCM water, with no outer waters. Each species' form was chosen by ωB97M-V, allowing for outer waters, and so needn't be its lowest without them, or in another method."], "members": [{"member": "n = 1", "note": "In [Ge(C₂H₃O₂)(OH)₅]²⁻.", "B3LYP-D4": 2.187}, {"member": "n = 2", "note": "In [Ge(C₂H₃O₂)₂(OH)₄]²⁻.", "B3LYP-D4": 2.095}]}]}